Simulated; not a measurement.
{"formula": "Zn2GeSe4", "space_group": "I-42m", "property": "Bader charges", "method": {"name": "r²SCAN, with Bader's analysis of the density", "program": "our DFT code", "known_error": "In our tests on over 100 crystals, our DFT code's and VASP's mean charges of an element differed by 0.01 e in the median, and by about 0.3 e at most, in perchlorates, where our DFT code's match a calculation with all the electrons."}, "notes": ["A Bader charge is not an oxidation state: in a salt it's usually smaller, and in an alloy it also counts how the atoms share the space.", "Our own script averages the atoms' charges, and gives any maximum of the density on a bond between two like atoms of a non-metal or metalloid to those atoms.", "The remaining notes are on the crystal's structure and ground state.", "The gap in r²SCAN is typically 20 to 30% too narrow, by our tests."], "values": {"mean_charges_e": {"Zn": 0.82, "Ge": 1.04, "Se": -0.67}, "mean_basin_volumes_Å3": {"Zn": 14.8, "Ge": 15.8, "Se": 31.6}}, "structure": {"cell": {"a": 5.699, "c": 10.571}, "sites": [["Zn", "4d", 0, 0.5, 0.25], ["Ge", "2a", 0, 0, 0], ["Se", "8i", 0.2484, 0.2484, 0.3833]], "relaxed_in": "r²SCAN", "starting_structure": "a calculated one from the Materials Project"}, "ground_state": {"method": "r²SCAN", "program": "our DFT code", "energy_above_hull_meV_per_atom": 10, "magnetic_order": "none"}, "run_times": {"this_property": ["Our DFT code, r²SCAN single point with Bader charges (7 atoms, 245 k-points): 22 s on 4 vCPUs (AMD EPYC)."]}}